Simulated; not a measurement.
{"property": "charge levels of a point defect", "host": "α-Al₂O₃", "formula": "Al2O3", "space_group": "R-3c", "defect": "Be on a site of Al", "symbol": "Be_Al", "method": "The defects' values and the gaps are calculated by DFT, and not measured. The main ones are the hybrid HSE06's, with PBE0's and r²SCAN's beside them where those were obtained. The program is the DFT code, a plane-wave PAW code, at 420 eV, with one mean-value k-point in each supercell. In every functional the cell is held at r²SCAN's lattice, and the host's sites and the distances between them are r²SCAN's. At each charge r²SCAN relaxed many starts in the small cell (sites, bonds made or broken, spins and random moves), and the best of those in the main cell. HSE06 then relaxed the best few at the charges that might be stable, with further starts where a carrier might settle on one atom. PBE0, whose gap is wider, relaxed HSE06's lowest states again. Charged cells have Kumagai and Oba's correction (Phys. Rev. B 89, 195205), by our own code, with the static permittivity. Band edges are the perfect crystal's in the same functional, a hybrid's from a coarse mesh plus r²SCAN's change to a fine one, and they aren't shifted to the measured gap. As a check of the size, r²SCAN's lowest structures were relaxed again in the large cell. There is no spin–orbit coupling, dispersion term or vibrational energy. Each run's spin is collinear and fixed. Open shells with no net spin were tried only on dangling bonds in a covalent crystal, or where some moments had turned over by themselves. Holes on separate anions were mostly tried only with parallel spins, so their net spin is undecided.", "known_error": "Against 60 measured levels of pairs, most of them in Si and none a deep one in an oxide, this method's HSE06 missed by 0.09 eV on average and by at most 0.42, so close levels or spins may be in the wrong order, and 14 of the 60 came out metastable or at or beyond a band's edge. Against 18 measured binding energies HSE06 missed by 0.21 eV on average and by at most 0.74, nearly always binding too strongly. Other functionals' values weren't checked against measurements. Levels in wide-gap oxides and nitrides are probably less sure, since they move with the share of exact exchange. The large cell moved about 95% of r²SCAN's levels and bindings by 0.09 eV or less, though it tends to move a layered host's further. Searching 61 defects again, with three times the random moves, found a lower state in HSE06 for 5 of them, by 0.2 to 0.5 eV, and at 7 of 183 stable charges.", "definitions": "Each charge has the lowest sites, shape and spin that were found for it, so a level may join states on unlike sites. Levels are thermodynamic. Stable charges, structures and unlabelled values are HSE06's. A level at or just beyond an edge is of a localised state, and may lie inside the real gap, above all where HSE06's is too narrow. Another functional's values are for the same charges, from its own valence band, and may lie outside its own gap. They're left out where no such state was obtained in it, or its lowest isn't counted. A state isn't counted if a carrier has over 30% of its weight spread on the far half of the atoms, so shallow, hydrogen-like levels are missing, and such a donor or acceptor shows as charged across the gap. Nor is one in which the host breaks down at an extreme charge, by joining its anions with more holes than the parts bring or by further atoms leaving their sites, though most that have a milder charge's shape do count, as do most pairs with v_O at +2. Such states weren't searched in full. A state's energy is its cell's less the perfect cell's, with its electrons exchanged at the valence band's top and no reservoir for its atoms. Its nearest atoms are in Å from its middle. An atom's moment is the spin in its share of the cell, which can be a neighbour's dangling bond's. A small v is a vacancy.", "notes_with_values_in_HSE06_unless_they_name_another_method": ["Some of these results are doubtful; see the notes after them."], "band_gap_eV": {"HSE06": 8.11, "PBE0": 8.86, "r2SCAN": 7.14}, "stable_charges_in_HSE06": [2, 1, 0, -1], "charge_transition_levels": [{"transition": "(+2/+1)", "above_valence_band_eV": {"HSE06": 0.37, "PBE0": 0.75, "r2SCAN": -0.24, "r2SCAN_in_the_large_cell": -0.24}, "below_conduction_band_in_HSE06_eV": 7.74}, {"transition": "(+1/0)", "above_valence_band_eV": {"HSE06": 0.82, "PBE0": 1.2, "r2SCAN": 0.2, "r2SCAN_in_the_large_cell": 0.2}, "below_conduction_band_in_HSE06_eV": 7.28}, {"transition": "(0/-1)", "above_valence_band_eV": {"HSE06": 1.18, "PBE0": 1.56, "r2SCAN": 0.55, "r2SCAN_in_the_large_cell": 0.55}, "below_conduction_band_in_HSE06_eV": 6.93}], "states": [{"method": "HSE06", "charge": 2, "stable_for_fermi_levels_eV": [0.0, 0.37], "net_spin_μB": 3, "structure": "One Be lies 0.87 Å from a 6-fold site of Al, with 3 O at 1.58 Å. Its largest moments, in μB, are 0.79 on O, 0.78 on O and 0.78 on O.", "energy_eV": {"HSE06": 448.473}, "of_which_Kumagai_Oba_correction_eV": 0.509, "nearest_atoms": ["Be 0.00 0.00 0.00", "O 0.71 1.41 -0.05", "O 0.87 -1.32 -0.05", "O -1.58 -0.09 -0.04", "O -0.81 -1.32 -2.38", "O -0.74 1.37 -2.39", "O 1.55 -0.04 -2.39"], "next_state_found": {"method": "HSE06", "higher_by_eV": {"HSE06": 0.01}, "net_spin_μB": 1, "structure": "One Be lies 0.87 Å from a 6-fold site of Al, with 3 O at 1.58 Å. Its largest moments, in μB, are 0.78 on O, 0.76 on O and -0.76 on O. With opposed moments it may be a broken-symmetry stand-in, in which case the true spin state and the gaps to other spins may differ."}}, {"method": "HSE06", "charge": 1, "stable_for_fermi_levels_eV": [0.37, 0.82], "net_spin_μB": 2, "structure": "One Be lies 0.79 Å from a 6-fold site of Al, with 3 O at 1.58 to 1.60 Å. Its largest moments, in μB, are 0.78 on O and 0.77 on O.", "energy_eV": {"HSE06": 448.84}, "of_which_Kumagai_Oba_correction_eV": 0.101, "nearest_atoms": ["Be 0.00 0.00 0.00", "O -1.58 -0.06 0.07", "O 0.91 -1.30 0.08", "O 0.71 1.43 0.03", "O -0.74 1.41 -2.31", "O 1.61 -0.01 -2.30"]}, {"method": "HSE06", "charge": 0, "stable_for_fermi_levels_eV": [0.82, 1.18], "net_spin_μB": 1, "structure": "One Be lies 0.70 Å from a 6-fold site of Al, with 3 O at 1.59 to 1.61 Å. Its largest moments, in μB, are 0.77 on O.", "energy_eV": {"HSE06": 449.662}, "of_which_Kumagai_Oba_correction_eV": 0, "nearest_atoms": ["Be 0.00 0.00 0.00", "O -1.57 -0.10 0.19", "O 0.74 1.41 0.15", "O 0.93 -1.31 0.17", "O -0.71 -1.29 -2.12", "O 1.64 -0.03 -2.20"]}, {"method": "HSE06", "charge": -1, "stable_for_fermi_levels_eV": [1.18, 8.11], "net_spin_μB": 0, "structure": "One Be lies 0.58 Å from a 6-fold site of Al, with 3 O at 1.62 Å.", "energy_eV": {"HSE06": 450.837}, "of_which_Kumagai_Oba_correction_eV": 0.214, "nearest_atoms": ["Be 0.00 0.00 0.00", "O -0.70 1.43 0.30", "O 1.59 -0.11 0.30", "O -0.89 -1.32 0.30", "O 0.76 -1.32 -1.98", "O 0.77 1.32 -1.98", "O -1.52 0.01 -1.98"]}, {"method": "HSE06", "charge": -2, "stable_for_fermi_levels_eV": null, "net_spin_μB": 1, "structure": "One Be lies between the sites, with 3 O at 1.66 Å. A 6-fold site of Al is empty, 1.14 Å from the Be. Its largest moments, in μB, are 0.38 on Be and 0.21 on Al.", "energy_eV": {"HSE06": 459.772}, "of_which_Kumagai_Oba_correction_eV": 0.737}], "search": {"charges_tried": [-3, -2, -1, 0, 1, 2, 3], "r2SCAN_relaxations_in_the_small_cell": 317, "r2SCAN_relaxations_in_the_main_cell": 23, "HSE06_relaxations": 15}, "host_crystal": {"lattice": "relaxed in r²SCAN", "primitive_cell_Å": ["-4.7587 0.0000 0.0000", "2.3794 -4.1212 0.0000", "-2.3794 1.3737 4.3315"], "atoms_Å": ["Al -4.7587 0.0000 1.9243", "Al 0.0000 -2.7474 2.4072", "Al -2.3794 -1.3737 0.2415", "Al -2.3794 -1.3737 4.0901", "O -3.3008 0.0000 3.2487", "O -1.4579 -2.7474 1.0829", "O -3.1083 -2.8586 3.2487", "O -1.6504 0.1112 1.0829", "O -0.7289 -1.2626 3.2487", "O -4.0298 -1.4849 1.0829"], "static_permittivity_in_r2SCAN_xx_yy_zz": [9.3, 9.3, 11.3], "supercells": {"small": {"atoms": 80, "nearest_image_Å": 9.5}, "main": {"atoms": 190, "nearest_image_Å": 12.7, "matrix": [[-2, -3, -1], [0, 2, -1], [3, 0, -1]], "k_point": [0.23, -0.23, -0.25]}, "large": {"atoms": 380, "nearest_image_Å": 16.1}}}, "notes_on_the_results": {"notes_with_values_in_HSE06_unless_they_name_another_method": ["Be_Al(+2) has another spin within 0.1 eV, so its spin is undecided."]}, "run_times": ["search of many r²SCAN relaxations, four at a time, in the small cell, 7 runs (80 atoms): 326 to 657 s each on 16 vCPUs (AMD EPYC).", "r²SCAN relaxation, in the main cell, 24 runs: 32 to 238 s each on 8 vCPUs (AMD EPYC).", "HSE06 band edges, in the primitive cell (10 atoms): 9 s on 32 vCPUs (AMD EPYC).", "r²SCAN band edges, in the primitive cell, 2 runs (10 atoms): 8 to 29 s each on 32 vCPUs (AMD EPYC).", "HSE06 relaxation, in the main cell, 16 runs: 5 to 15 s each on one H100.", "r²SCAN relaxation, in the large cell: 32 s on 32 vCPUs (AMD EPYC).", "r²SCAN relaxation, in the large cell, 4 runs: 5 to 10 s each on one H100.", "PBE0 relaxation, in the main cell, 5 runs: 6 to 10 s each on one H100.", "PBE0 band edges, in the primitive cell (10 atoms): 10 s on 32 vCPUs (AMD EPYC)."]}